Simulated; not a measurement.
{"formula": "TaS2", "space_group": "P6_3/mmc", "property": "shifts of the vibrations at Γ with pressure", "method": {"name": "harmonic modes at Γ, from force constants by displacements in r²SCAN+rVV10, in cells with 2% less and more volume, with the shape and atoms relaxed, in the same magnetic order", "program": "The DFT code, with our own scripts for the modes and their slopes", "known_error": "In our only test on a metal, Sb, the slope was nearly twice the measured one, while in 14 insulators without moments, half of 62 measured slopes, all under 10 cm⁻¹ per GPa, were met within 0.4."}, "notes": ["A Grüneisen parameter is −d ln ν/d ln V, and a slope is that times the frequency over the bulk modulus, both at zero pressure and 0 K.", "Under 50 cm⁻¹ neither a Grüneisen parameter nor a slope counts as a value, since a small error in the forces can change them much.", "In our tests, two codes' Grüneisen parameters differed by up to 0.15 for lines above 170 cm⁻¹, and mostly by up to 0.4 for those from 90 to 150, and none under 90 was compared. For a line near 90 cm⁻¹ that pressure softens fast, they were −5.9 and −4.4.", "The k-points can move a metal's low modes far: in our tests a denser mesh raised one by half in one metal, and made a large imaginary one real in another.", "The values leave out spin–orbit coupling.", "The remaining notes are on the crystal's structure and ground state.", "The magnetic orders were compared without spin–orbit coupling, which is strong on Ta, and can change which is lowest."], "caution": "Some of these results are doubtful; see the notes after them.", "structure": {"cell": {"a": 3.328, "c": 12.2}, "sites": [["Ta", "2b", 0, 0, 0.25], ["S", "4f", "1/3", "2/3", 0.1226]], "relaxed_in": "r²SCAN+rVV10", "starting_structure": "a measured one from the Crystallography Open Database"}, "values": {"highest_mode_slope_cm-1_per_GPa": 6.2, "highest_mode_gruneisen_parameter": 0.54, "least_gruneisen_parameter_of_modes_from_50_cm-1": 0.19, "modes": [{"frequency_cm-1": 25, "symmetry": "E2g", "allowed_in": "Raman", "gruneisen_parameter": null, "slope_cm-1_per_GPa": null, "kinetic_energy_and_motion": "Ta 75%, S 25%"}, {"frequency_cm-1": 43, "symmetry": "B1g", "allowed_in": "neither Raman nor infrared", "gruneisen_parameter": null, "slope_cm-1_per_GPa": null, "kinetic_energy_and_motion": "Ta 76%, S 24%"}, {"frequency_cm-1": 226, "symmetry": "E2u", "allowed_in": "neither Raman nor infrared", "gruneisen_parameter": 0.43, "slope_cm-1_per_GPa": 2.8, "kinetic_energy_and_motion": "S 100%"}, {"frequency_cm-1": 227, "symmetry": "E1g", "allowed_in": "Raman", "gruneisen_parameter": 0.49, "slope_cm-1_per_GPa": 3.1, "kinetic_energy_and_motion": "S 100%"}, {"frequency_cm-1": 279, "symmetry": "E1u", "allowed_in": "infrared", "gruneisen_parameter": 0.31, "slope_cm-1_per_GPa": 2.5, "kinetic_energy_and_motion": "S 74%, Ta 26%; stretches Ta–S"}, {"frequency_cm-1": 284, "symmetry": "E2g", "allowed_in": "Raman", "gruneisen_parameter": 0.41, "slope_cm-1_per_GPa": 3.3, "kinetic_energy_and_motion": "S 75%, Ta 25%; stretches Ta–S"}, {"frequency_cm-1": 359, "symmetry": "A2u", "allowed_in": "infrared", "gruneisen_parameter": 0.19, "slope_cm-1_per_GPa": 1.9, "kinetic_energy_and_motion": "S 74%, Ta 26%; stretches Ta–S"}, {"frequency_cm-1": 382, "symmetry": "B1g", "allowed_in": "neither Raman nor infrared", "gruneisen_parameter": 0.61, "slope_cm-1_per_GPa": 6.7, "kinetic_energy_and_motion": "S 76%, Ta 24%; stretches Ta–S"}, {"frequency_cm-1": 390, "symmetry": "B2u", "allowed_in": "neither Raman nor infrared", "gruneisen_parameter": 0.19, "slope_cm-1_per_GPa": 2.1, "kinetic_energy_and_motion": "S 100%; stretches Ta–S"}, {"frequency_cm-1": 401, "symmetry": "A1g", "allowed_in": "Raman", "gruneisen_parameter": 0.54, "slope_cm-1_per_GPa": 6.2, "kinetic_energy_and_motion": "S 100%; stretches Ta–S"}], "bulk_modulus_GPa": 35, "percent_change_of_axes_for_1_percent_of_volume": {"a": 0.12, "c": 0.76}}, "measured": ["The measured highest Raman-active phonon that isn't an LO mode is about 404 cm⁻¹, at room temperature, by Raman spectroscopy, on a single crystal (Rawat et al., arXiv:2311.02371, 2023).", "A measured frequency includes anharmonicity, which a harmonic one leaves out, and a mode that the measurement doesn't see can lie higher."], "ground_state": {"method": "r²SCAN+rVV10", "program": "dft", "energy_above_hull_meV_per_atom": 0, "magnetic_order": "ferromagnetic", "kind_of_order_is_decided_in_this_method": false}, "notes_on_the_results": {"notes": ["If it's really a metal, free electrons largely hide the infrared lines.", "A separate calculation of its harmonic spectrum, by frozen waves, found no imaginary mode at its own wavevectors.", "The remaining notes are on the crystal's structure and ground state.", "The magnetic order is undecided, since the lowest states are too close to rank with confidence. DFT often gives a metal weak moments that the real one lacks, so this one's may not be real.", "Spin–orbit coupling takes the ground state's largest spin moment from 0.31 to 0.17 μB."]}, "run_times": {"this_property": ["r²SCAN+rVV10 relaxation in a fixed cell, 7 runs (6 atoms, 900 k-points, spin-polarised): from 9 s (1 step) to 13 s (3 steps) on 16 vCPUs (AMD EPYC), summing to 74 s.", "r²SCAN+rVV10 finite-difference Γ-point phonons with their ground state, 3 runs (6 atoms, 900 k-points, spin-polarised): 2.1 to 2.6 min each on 16 vCPUs (AMD EPYC), summing to 7.4 min.", "Together these used 2.3 vCPU-hours."]}}